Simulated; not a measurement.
{"formula": "K2LiNiBr6", "space_group": "R-3m", "property": "electric field gradients and quadrupole couplings", "method": {"name": "r²SCAN+U+rVV10 (U = 2.4 eV on Ni)", "program": "our DFT code", "known_error": "In our tests on 74 crystals, none a known magnet or with a U, 83 quadrupole couplings lay typically 10% from the measured ones, but small ones can be far off, and in four salts with nearly degenerate d orbitals Fe's Mössbauer splittings were mostly 1.6 to 3 times too large."}, "notes": ["The gradients are for atoms at rest. Vzz is the tensor's principal value of largest size. A coupling is the size of eQVzz/h, for the isotope's tabulated quadrupole moment Q (Stone, IAEA, INDC(NDS)-0833, 2021). A site's number counts its element's sites in the structure's order.", "The gradients are those of the magnetic state, whose order, uneven filling of the orbitals or slight distortion can give a site a gradient or an asymmetry that the structure's symmetry forbids. Where it makes a site's atoms differ, the largest is given. An NQR line leaves out the hyperfine field of that order, which would split it.", "The remaining notes are on the crystal's structure and ground state.", "r²SCAN+U+rVV10 can choose the wrong magnetic order, or give one to a crystal that really has none."], "caution": "Some of these results are doubtful; see the notes after them.", "values": {"sites": {"K1": {"Vzz_1e21_V_per_m2": 0.46, "asymmetry": 0.0, "isotope": "39K", "quadrupole_coupling_size_MHz": 0.678, "highest_NQR_line_MHz": 0.339}, "K2": {"Vzz_1e21_V_per_m2": 0.63, "asymmetry": 0.0, "isotope": "39K", "quadrupole_coupling_size_MHz": 0.913, "highest_NQR_line_MHz": 0.457}, "Li": {"Vzz_1e21_V_per_m2": 0.02}, "Ni1": {"Vzz_1e21_V_per_m2": 0.15, "asymmetry": 0.0, "isotope": "61Ni", "quadrupole_coupling_size_MHz": 0.586, "highest_NQR_line_MHz": 0.293}, "Ni2": {"Vzz_1e21_V_per_m2": -0.01}, "Br1": {"Vzz_1e21_V_per_m2": 25.0, "asymmetry": 0.03, "Vzz_axis": "towards a neighbouring Ni", "isotope": "79Br", "quadrupole_coupling_size_MHz": 187, "highest_NQR_line_MHz": 93.5}, "Br2": {"Vzz_1e21_V_per_m2": 33.3, "asymmetry": 0.06, "Vzz_axis": "towards a neighbouring Ni", "isotope": "79Br", "quadrupole_coupling_size_MHz": 249, "highest_NQR_line_MHz": 124}}}, "structure": {"cell": {"a": 7.106, "c": 37.397}, "sites": [["K", "6c", 0, 0, 0.1237], ["K", "6c", 0, 0, 0.2984], ["Li", "6c", 0, 0, 0.4174], ["Ni", "3a", 0, 0, 0], ["Ni", "3b", 0, 0, 0.5], ["Br", "18h", 0.1638, 0.8362, 0.04], ["Br", "18h", 0.1656, 0.8344, 0.4615]], "relaxed_in": "r²SCAN+U+rVV10 (U = 2.4 eV on Ni)", "starting_structure": "a calculated one from the Alexandria database"}, "ground_state": {"method": "r²SCAN+U+rVV10", "program": "our DFT code", "energy_above_hull_meV_per_atom": 85, "magnetic_order": "ferrimagnetic", "kind_of_order_is_decided_in_this_method": false}, "notes_on_the_results": {"notes": ["By Löwdin's projections, Br1's p orbital along the axis of Vzz holds 1.72 electrons, and the two across it 1.93 each on average; Br2's p orbital along the axis of Vzz holds 1.66 electrons, and the two across it 1.93 each on average. These counts move charge from anions to cations, so they compare only between sites with like neighbours, and to about 0.03 electron. In our tests such counts followed large changes of a gradient, but not always those of about 10%.", "The gradient at Ni1 and Ni2 is less sure than the known error says. In our repeats of gradients over 0.3 × 10²¹ V/m² that passed our other checks, our DFT code's and VASP's sizes differed by over a quarter at 17 of 48 sites of Ni and 12 of 44 of Ir, against 4% of all others.", "At K1, K2, Li, Ni1 and Ni2, a coarser mesh of k-points may change the gradient by up to a quarter, or by 0.04 × 10²¹ V/m² where it is small.", "At Li the asymmetry comes out as 0.00, and 7Li's coupling and highest NQR line as 0.015 and 0.008 MHz. Only Vzz is given as a value, and it shows only that the gradient is near zero, since in a metal so small a one may be mostly the k-mesh's noise.", "At Ni2 the asymmetry comes out as 0.00, and 61Ni's coupling and highest NQR line as 0.041 and 0.021 MHz. Only Vzz is given as a value, and it shows only that the gradient is near zero, since in a metal so small a one may be mostly the k-mesh's noise.", "The remaining notes are on the crystal's structure and ground state.", "The magnetic order is undecided, since the lowest states are too close to rank with confidence.", "The electrons with a U may settle in several states, and this is the lowest that a search found in this cell.", "The crystal comes out as a metal with its U, which suits insulators: a U favours moments, and an order of charges or orbitals that would open a gap can be missed."]}, "run_times": {"this_property": ["Our DFT code, r²SCAN+U+rVV10 single point with electric field gradients, 2 runs (20 atoms, spin-polarised): 58 s (196 k-points) and 95 s (392 k-points) on 16 vCPUs (Intel Xeon).", "Our DFT code, r²SCAN+U+rVV10 single point (20 atoms, 196 k-points, spin-polarised): 31 s on 16 vCPUs (AMD EPYC).", "Together these used 49 vCPU-minutes."]}}